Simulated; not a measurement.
{"formula": "Mg3Ag7Zn2", "space_group": "I4/mmm", "property": "optical response and colour of a metal", "method": {"name": "r²SCAN", "program": "dft", "known_error": "In our tests on 21 metals, its reflectance near 633 nm missed the measured one by 4 percentage points in the median, but by 19 to 28 in copper, TiN and AuAl₂, and in an earlier test by 38 in VN."}, "notes": ["The spectrum is that of independent particles, without local fields or spin–orbit coupling. The free electrons' damping isn't calculated, but taken as 0.1 eV. The transitions between bands are smeared by 0.1 eV, and their lifetimes, which would smooth peaks and dips, are left out.", "A reflectance is a flat surface's at normal incidence, and the colour is that of its mirror reflection in daylight. They and ε are means over polarisations. The film is free-standing and has that mean ε, and the sunlight is AM1.5G. The sphere is far smaller than the wavelength, and a value for a range is a mean over photon energy. The dip is the lowest clear local minimum from 390 to 750 nm, and its place is only rough.", "r²SCAN puts the filled d bands of Ag too high, so any transitions from them begin too low, in a true metal by some tenths of an eV.", "The lowest plasmon is taken as the first energy at which ε₁ rises through zero with an ε₂ under 2, or under 5 if that zero is sharp. The strongest peak of energy loss can lie far higher. Over 8 eV ε₁ often grazes zero, so the plasmon can be many eV wide, and another zero could have counted. Its energy hasn't been tested against measurement."], "structure": {"cell": {"a": 4.196, "c": 23.091}, "sites": [["Mg", "2a", 0, 0, 0], ["Mg", "4e", 0, 0, 0.1686], ["Ag", "2b", 0, 0, 0.5], ["Ag", "4d", 0, 0.5, 0.25], ["Ag", "8g", 0, 0.5, 0.0873], ["Zn", "4e", 0, 0, 0.3318]], "relaxed_in": "r²SCAN", "starting_structure": "a calculated one from the Alexandria database"}, "values": {"unscreened_plasma_energy_of_free_electrons_eV": 8.08, "least_unscreened_plasma_energy_over_polarisations_eV": 8.0, "polarisation_of_plasmon_and_onset": "none, as they are those of the mean ε", "lowest_plasmon_eV": 8.37, "interband_onset_eV": null, "reflectance_percent": {"450 nm": 70, "550 nm": 67, "633 nm": 78, "650 nm": 83}, "permittivity_at_633_nm": {"ε1": -12, "ε2": 6.2}, "dip_in_reflectance": {"wavelength_nm": 550, "reflectance_percent": 67}, "interband_ε2": {"0.5 eV": 70, "0.75 eV": 19, "1 eV": 8.1, "1.25 eV": 4.1, "1.5 eV": 2.4, "2 eV": 6.2, "3 eV": 6.2, "5 eV": 2.9}, "plasmonic_quality_−ε1/ε2_at_633_nm": 1.9, "colour_CIELAB": {"L*": 86, "a*": 5, "b*": 0, "C*": 5}, "sunlight_absorbed_by_an_opaque_piece_percent": 16, "daylight_through_a_10_nm_film_percent": 35, "width_of_hyperbolic_range_eV": 0.0, "absorption_of_a_small_sphere_in_water_um2_per_um3": {"400 to 700 nm": 19, "700 to 1350 nm": 0.86}, "mean_interband_ε2_from_800_to_2500_nm": 14}, "ground_state": {"method": "r²SCAN", "program": "dft", "energy_above_hull_meV_per_atom": 14, "magnetic_order": "none"}, "notes_on_the_results": {"notes": ["The free electrons' plasma energy is 8.08 eV (8.1 across c and 8.0 along c). With the transitions between bands, the lowest plasmon lies at 8.37 eV, where the mean ε₁ rises through zero and ε₂, with the free electrons' part, is 1.7.", "Up to 8 eV, the mean ε₂ of the transitions between bands has a local peak of 10 at 2.4 eV. It is already over 1 at 0.3 eV, the lowest energy that is looked at, so no onset is given. A clear window, in which it stays under 1 just above the plasmon, is looked for only where the plasmon lies under 5 eV.", "At 633 nm, depending on the polarisation, it reflects 79% across c and 77% along c, a contrast of 2 points.", "Between 0.5 and 5 eV, a small sphere of it in water absorbs with its most prominent peak at 4.44 eV, where its cross-section for each volume is 151 μm² per μm³ and ε is −3.2 + 2.6i for the polarisation that absorbs most. The sphere's plasmon needs ε₁ near −3.5 and a small ε₂.", "The remaining notes are on the crystal's structure and ground state.", "The crystal's relaxation began in space group C2/m with 12 atoms in the primitive cell, and ended within 0.03 Å of the higher symmetry of space group I4/mmm."]}, "run_times": {"this_property": ["r²SCAN single point with independent-particle optics (12 atoms, 288 k-points, 144-point k-mesh for the optics, 158 bands, k·p interpolation between the k-points): 59 s on 16 vCPUs (AMD EPYC)."]}}